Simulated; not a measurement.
{"material": "amorphous Sb₇Se₉₃", "family": "infrared chalcogenide glasses", "design": {"base": "Se", "second": "Sb", "second_percent": 7, "third": null, "third_percent": 0, "fourth": null, "fourth_percent": 0}, "nominal_atomic_percent": {"Sb": 7.0, "Se": 93.0}, "method": "One cell of this glass, which learned potentials quenched from the melt and DFT then relaxed. One cell's values scatter about the glass's. The melts were cooled under a load, which was chosen to bring six trial glasses near their measured densities. So fast a quench leaves more disorder than a real glass has, and the composition may really crystallise or unmix. VASP then calculated the cells in r²SCAN+rVV10 at one k-point, without spin. A cell counts as relaxed if no force is over 0.15 eV/Å. A learned potential proposes how the ions follow a strain or a field, and directions in which it slides are pinned. That can leave one cell's modulus a fifth too high. The moduli are Voigt's averages, an upper bound. Neighbours are counted within 0.4 Å of the sum of their covalent radii but not across four-membered rings, and their means are over the atoms. The mean bond length averages each kind of bond's median. The formation energy is from the elements' crystals and molecules, whose runs had their own cutoff and k-meshes, with no correction. The electrons' responses are plain r²SCAN's. The spectrum is of independent electrons on a finer mesh, with the empty bands raised by HSE06's shift. Tauc's line is fitted where α is 100,000 to 400,000 per cm. The index is at 1550 nm, from that spectrum alone. The index leaves out the defects' absorption, below the Tauc gap or under 0.25 eV in r²SCAN. A nearly gapless cell's index can be a fifth from the others'.", "check_against_measurements": {"summary": "Against measurements on chalcogenide films and glasses, this method's mean error, and its root-mean-square error in a change, were: density 3% low and 4% (32 cases, and 1 with no value); Young's modulus 14% low and 20% (32 cases); index 7% high and 11% (18 cases); dielectric constant κ 4% high and 24% (8 cases, and 2 with no value); Tauc gap 22% low and 29% (27 cases). Over amorphous materials of all sorts, they were 1% high and 2% for 50 bond lengths, and 1% high and 13% for 53 coordination numbers. Between like materials the Tauc gap did no better than predicting no change. There were too few cases to judge dielectric constant κ. No formation energy or thermal conductivity was compared.", "properties": {"density": {"bar": "met", "least_change_taken_as_resolved": "10%"}, "Young's modulus": {"bar": "missed, with an error in a change of 20%, against a bar of 13% and 44% for predicting no change", "least_change_taken_as_resolved": "22%"}, "refractive index": {"bar": "missed, with an error in a change of 11%, against a bar of 3.5% and 22% for predicting no change", "least_change_taken_as_resolved": "13%"}, "mean bond length": {"bar": "missed, with an error in a change of 2.7% among films, against a bar of 2% and 22% for predicting no change", "least_change_taken_as_resolved": "4%"}, "mean coordination number": {"bar": "missed, with an error in a change of 13% (15% among films), against a bar of 10% and 69% for predicting no change", "least_change_taken_as_resolved": "17%"}}, "failed": {"Tauc gap, between like materials": "an error in a change of 29%, against a bar of 9% and 24% for predicting no change"}}, "atoms_in_the_cell": {"Sb": 8, "Se": 95}, "density_g_per_cm3": 4.349, "youngs_modulus_gpa": 11.583, "mean_bond_length_angstrom": 2.444, "formation_energy_ev_per_atom": 0.048, "bulk_modulus_gpa": 10.829, "shear_modulus_gpa": 4.382, "failures": [], "structure_from_the_learned_potential": {"cubic_cell_side_angstrom": 14.647, "positions_angstrom": {"Sb": [[2.881, 14.266, 1.969], [7.482, 4.661, 14.444], [4.113, 12.397, 4.847], [14.015, 0.078, 1.524], [14.05, 10.17, 1.662], [8.016, 14.528, 14.121], [9.705, 11.659, 1.419], [2.909, 9.317, 2.824]], "Se": [[13.925, 0.798, 6.273], [3.328, 12.842, 7.429], [13.699, 11.548, 7.111], [5.524, 6.548, 2.381], [7.896, 0.151, 2.815], [13.2, 2.522, 2.65], [2.12, 6.962, 4.023], [6.847, 12.356, 5.433], [9.85, 0.04, 1.425], [6.297, 0.369, 10.212], [13.089, 8.446, 10.669], [10.063, 12.343, 7.031], [7.21, 3.243, 7.718], [12.914, 14.354, 12.273], [9.565, 1.058, 8.188], [11.887, 11.681, 3.275], [2.127, 7.341, 7.682], [7.544, 12.016, 14.553], [11.015, 13.948, 8.527], [12.44, 9.617, 7.347], [0.009, 12.313, 0.477], [2.244, 2.39, 1.994], [2.871, 2.185, 6.285], [10.621, 6.727, 0.142], [9.922, 7.644, 5.629], [7.483, 9.308, 3.536], [12.955, 4.361, 13.696], [13.674, 1.405, 10.852], [3.291, 2.28, 11.369], [0.851, 10.804, 12.095], [2.161, 0.296, 10.845], [6.343, 3.995, 12.176], [1.672, 13.86, 12.874], [3.745, 12.944, 13.503], [0.34, 6.384, 2.667], [8.674, 9.64, 5.58], [1.564, 9.072, 0.596], [7.298, 13.289, 11.439], [9.591, 3.233, 13.915], [12.398, 13.934, 3.434], [14.288, 12.461, 9.17], [4.655, 0.098, 0.057], [11.071, 8.481, 11.923], [6.716, 14.146, 8.058], [10.062, 3.303, 1.583], [4.272, 0.27, 4.028], [9.374, 5.714, 10.853], [1.819, 4.122, 11.231], [7.729, 7.264, 10.263], [3.756, 7.068, 9.552], [8.271, 3.596, 10.891], [10.411, 10.465, 8.302], [6.706, 2.435, 5.617], [11.514, 11.341, 14.14], [0.328, 8.491, 12.017], [8.628, 6.264, 7.025], [0.666, 2.459, 3.707], [4.138, 11.673, 2.221], [4.454, 3.753, 0.192], [9.942, 5.662, 2.111], [5.147, 3.089, 8.939], [1.817, 4.957, 13.409], [4.657, 10.441, 10.973], [12.617, 2.677, 7.057], [12.872, 5.173, 5.254], [0.298, 3.632, 0.045], [2.488, 9.491, 7.003], [12.923, 6.562, 14.589], [13.666, 6.057, 7.267], [12.29, 0.789, 14.259], [5.145, 8.814, 9.205], [5.385, 12.21, 8.248], [3.48, 4.031, 7.589], [7.305, 12.501, 3.128], [0.599, 10.518, 4.093], [1.322, 12.711, 4.404], [13.091, 7.076, 3.833], [10.438, 10.731, 12.159], [6.382, 2.815, 1.227], [11.688, 2.735, 10.756], [5.106, 7.222, 12.717], [3.681, 5.164, 1.969], [5.103, 8.653, 1.464], [1.613, 11.359, 9.942], [7.002, 4.472, 4.32], [9.15, 9.109, 1.915], [12.599, 4.898, 10.674], [9.481, 14.047, 11.992], [7.231, 8.103, 12.42], [1.189, 0.999, 7.532], [3.685, 9.163, 12.639], [10.526, 2.109, 6.278], [6.601, 6.139, 5.856], [11.728, 5.761, 8.608], [4.209, 9.459, 5.406]]}}, "structure_relaxed_by_dft": {"cubic_cell_side_angstrom": 14.792, "positions_angstrom": {"Sb": [[2.897, 14.764, 1.877], [7.501, 4.455, 14.611], [4.089, 12.664, 4.767], [14.102, 0.145, 1.607], [14.324, 10.162, 1.561], [8.174, 0.172, 14.334], [9.939, 11.967, 1.333], [3.082, 9.523, 2.745]], "Se": [[14.18, 1.053, 6.688], [3.036, 13.082, 7.169], [13.888, 11.629, 7.039], [5.63, 6.721, 2.308], [8.216, 0.248, 3.218], [13.485, 2.486, 2.855], [2.286, 7.177, 3.896], [6.732, 12.563, 5.527], [9.972, 0.107, 1.6], [6.208, 0.601, 10.365], [12.627, 8.534, 11.177], [10.193, 12.065, 7.444], [7.451, 3.082, 7.694], [12.823, 14.594, 12.454], [9.801, 0.671, 8.498], [11.772, 11.916, 3.318], [2.431, 7.465, 7.617], [7.66, 12.468, 0.152], [11.148, 13.667, 8.999], [12.965, 9.59, 7.502], [14.451, 12.409, 0.464], [2.343, 2.583, 2.134], [2.993, 2.035, 6.876], [10.628, 6.586, 0.467], [10.34, 7.622, 5.539], [7.856, 9.323, 3.464], [13.114, 4.442, 13.778], [13.744, 1.437, 11.055], [3.311, 2.111, 11.115], [0.401, 11.146, 12.212], [2.054, 0.118, 10.978], [6.501, 3.433, 12.406], [1.647, 14.066, 13.138], [3.687, 13.086, 13.755], [0.461, 6.612, 2.58], [9.035, 9.557, 5.515], [1.788, 9.374, 0.502], [7.213, 13.684, 11.628], [9.775, 3.138, 14.312], [12.422, 14.112, 3.515], [14.488, 12.729, 9.05], [4.746, 0.142, 14.787], [10.699, 8.676, 12.497], [6.382, 14.471, 8.201], [10.186, 3.143, 1.839], [4.216, 0.371, 4.068], [9.327, 5.543, 11.157], [1.87, 3.967, 11.12], [7.712, 7.032, 10.373], [4.635, 7.263, 8.861], [8.416, 3.357, 11.027], [10.789, 10.136, 8.485], [6.606, 2.49, 5.686], [11.558, 11.735, 14.07], [14.536, 8.891, 12.494], [9.101, 6.109, 6.892], [0.798, 2.162, 3.902], [4.223, 11.923, 2.235], [4.558, 3.772, 0.227], [10.103, 5.51, 2.442], [5.461, 3.865, 8.966], [1.953, 4.903, 13.263], [4.38, 10.122, 11.245], [12.506, 2.777, 6.932], [13.026, 5.325, 5.079], [0.372, 3.755, 14.632], [2.503, 9.634, 6.987], [12.925, 6.565, 0.046], [14.125, 5.759, 7.106], [12.359, 0.869, 14.524], [5.384, 9.348, 8.968], [4.928, 12.632, 8.422], [3.884, 4.178, 7.329], [7.37, 12.793, 3.283], [0.696, 10.593, 4.012], [1.281, 12.83, 4.263], [13.394, 7.311, 3.82], [10.07, 10.936, 12.424], [6.375, 2.726, 1.401], [11.87, 2.89, 10.656], [4.935, 6.823, 12.927], [3.772, 5.361, 1.877], [5.241, 8.821, 1.382], [1.368, 11.408, 10.069], [7.037, 4.491, 4.302], [9.476, 9.418, 1.784], [12.86, 5.04, 10.641], [9.442, 14.342, 12.114], [6.894, 7.877, 12.459], [1.066, 1.612, 8.204], [3.253, 8.299, 11.81], [10.639, 1.516, 6.424], [6.983, 6.14, 5.904], [12.255, 6.007, 8.583], [4.229, 9.781, 5.342]]}}, "run_times": ["melt and quench on a learned NEP in LAMMPS, and an anneal on PET-MAD-S 1.6, 6 runs (98 to 104 atoms): 976 to 1,473 s each on 4 vCPUs (AMD EPYC).", "r²SCAN+rVV10 relaxation in VASP, 6 runs (98 to 104 atoms): 1,733 to 3,901 s each on 16 vCPUs (AMD EPYC).", "r²SCAN response to a field in VASP, 2 runs (103 to 104 atoms): 3,449 to 4,012 s each on 16 vCPUs (AMD EPYC).", "r²SCAN+rVV10 force constants in VASP, 2 runs (103 to 104 atoms): 612 to 615 s each on 16 vCPUs (AMD EPYC, Intel Xeon).", "r²SCAN+rVV10 elastic constants in VASP, 6 runs (98 to 104 atoms): 817 to 1,988 s each on 16 vCPUs (AMD EPYC, Intel Xeon).", "HSE06 levels in VASP, 4 runs (98 to 104 atoms): 247 to 307 s each on 16 vCPUs (AMD EPYC).", "r²SCAN optical spectrum in VASP, 4 runs (98 to 104 atoms): 564 to 787 s each on 16 vCPUs (AMD EPYC, Intel Xeon).", "r²SCAN response to a field in VASP, with no result, 2 runs: 144 to 8,449 s each on 16 vCPUs (AMD EPYC)."]}